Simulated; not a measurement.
{"formula": "Y2Ag3ScS6", "space_group": "C2/m", "property": "band gap", "method": {"name": "HSE06, without phonons or spin–orbit coupling, but for the values that name the coupling", "program": "dft", "known_error": "In our tests on 80 compounds of Cu or Ag, HSE06 missed the measured gap by 0.35 eV on average, and was usually too narrow."}, "notes": ["Coordinates of k are in the reciprocal axes of the conventional cell."], "caution": "The crystal's structure or ground state is in some doubt; see the notes after the results.", "structure": {"cell": {"a": 15.655, "b": 3.93, "c": 8.898, "beta": 104.52}, "sites": [["Ag", "2a", 0, 0, 0], ["Ag", "4i", 0.332, 0, 0.706], ["Y", "4i", 0.3379, 0, 0.1757], ["Sc", "2c", 0, 0, 0.5], ["S", "4i", 0.1584, 0, 0.0422], ["S", "4i", 0.1689, 0, 0.6191], ["S", "4i", 0.4871, 0, 0.6903]], "relaxed_in": "r²SCAN", "starting_structure": "a calculated one from the Alexandria database"}, "values": {"band_gap_eV": 2.53, "gap_type": "indirect", "valence_top_at": "zone-boundary point k = (1, 0, −0.5)", "conduction_bottom_at": "zone-boundary point k = (0.5, 0.5, −0.5)", "least_direct_gap_eV": 2.87, "least_direct_gap_at": "zone-boundary point k = (1, 0, −0.5)", "band_gap_with_spin_orbit_eV": 2.52}, "ground_state": {"method": "r²SCAN", "program": "dft", "energy_above_hull_meV_per_atom": 38, "band_gap_eV": 1.85, "magnetic_order": "none"}, "notes_on_the_results": {"notes": ["The gap with spin–orbit coupling is HSE06's, less the 0.01 eV that the coupling takes from the gap in r²SCAN on this structure.", "The remaining notes are on the crystal's structure and ground state.", "The crystal's relaxation moved far from the starting structure."]}, "run_times": {"this_property": ["HSE06 single point with band energies (12 atoms, 36 k-points, bands at 5 k-points): 25 s on 16 vCPUs (AMD EPYC).", "r²SCAN+SOC single point with band energies (12 atoms, 36 k-points, with a search for the band edges over many further k-points): 13 s on 16 vCPUs (AMD EPYC).", "Together these used 10 vCPU-minutes.", "Of these, the runs added for a study of the band edges with spin–orbit coupling (methods run: r²SCAN+SOC) used 3.5 vCPU-minutes.", "A calculation may also rest on runs that weren't added for it."]}}